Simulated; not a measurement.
{"formula": "CaSc2MoO6", "space_group": "P1", "property": "electric field gradients and quadrupole couplings", "method": {"name": "r²SCAN+U (U = 2.7 eV on Mo)", "program": "dft", "known_error": "In our tests on 74 crystals, none a known magnet or with a U, 83 quadrupole couplings lay typically 10% from the measured ones, but small ones can be far off, and in four salts with nearly degenerate d orbitals Fe's Mössbauer splittings were mostly 1.6 to 3 times too large."}, "notes": ["The gradients are for atoms at rest. Vzz is the tensor's principal value of largest size. A coupling is the size of eQVzz/h, for the isotope's tabulated quadrupole moment Q (Stone, IAEA, INDC(NDS)-0833, 2021). A site's number counts its element's sites in the structure's order.", "The gradients are those of the magnetic state, whose order, uneven filling of the orbitals or slight distortion can give a site a gradient or an asymmetry that the structure's symmetry forbids. Where it makes a site's atoms differ, the largest is given. An NQR line leaves out the hyperfine field of that order, which would split it.", "The remaining notes are on the crystal's structure and ground state.", "The gap in r²SCAN+U may be too narrow, but a U on Mo or W can also open a gap in a crystal that is really a metal.", "r²SCAN+U can choose the wrong magnetic order, or give one to a crystal that really has none."], "caution": "Some of these results are doubtful; see the notes after them.", "values": {"sites": {"Ca": {"Vzz_1e21_V_per_m2": 2.98, "asymmetry": 0.24, "isotope": "43Ca", "quadrupole_coupling_size_MHz": 2.94, "highest_NQR_line_MHz": 0.627}, "Sc1": {"Vzz_1e21_V_per_m2": -1.38, "asymmetry": 0.36, "Vzz_axis": "towards a neighbouring O", "isotope": "45Sc", "quadrupole_coupling_size_MHz": 7.35, "highest_NQR_line_MHz": 1.55}, "Sc2": {"Vzz_1e21_V_per_m2": 2.54, "asymmetry": 0.65, "Vzz_axis": "at 75° to its shortest bond (to O)", "isotope": "45Sc", "quadrupole_coupling_size_MHz": 13.5, "highest_NQR_line_MHz": 2.76}, "Mo": {"Vzz_1e21_V_per_m2": -11.0, "asymmetry": 0.38, "isotope": "95Mo", "quadrupole_coupling_size_MHz": 5.86, "highest_NQR_line_MHz": 1.71}, "O1": {"Vzz_1e21_V_per_m2": 3.13, "asymmetry": 0.93, "isotope": "17O", "quadrupole_coupling_size_MHz": 1.94, "highest_NQR_line_MHz": 0.519}, "O2": {"Vzz_1e21_V_per_m2": -2.63, "asymmetry": 0.83, "isotope": "17O", "quadrupole_coupling_size_MHz": 1.63, "highest_NQR_line_MHz": 0.443}, "O3": {"Vzz_1e21_V_per_m2": 3.97, "asymmetry": 0.3, "isotope": "17O", "quadrupole_coupling_size_MHz": 2.46, "highest_NQR_line_MHz": 0.725}, "O4": {"Vzz_1e21_V_per_m2": 3.92, "asymmetry": 0.62, "isotope": "17O", "quadrupole_coupling_size_MHz": 2.43, "highest_NQR_line_MHz": 0.684}, "O5": {"Vzz_1e21_V_per_m2": -3.14, "asymmetry": 0.91, "isotope": "17O", "quadrupole_coupling_size_MHz": 1.94, "highest_NQR_line_MHz": 0.521}, "O6": {"Vzz_1e21_V_per_m2": -3.56, "asymmetry": 0.74, "isotope": "17O", "quadrupole_coupling_size_MHz": 2.2, "highest_NQR_line_MHz": 0.608}}}, "structure": {"cell": {"a": 5.402, "b": 5.411, "c": 5.706, "alpha": 90.46, "beta": 117.46, "gamma": 119.41}, "sites": [["Ca", "1a", 0, 0, 0], ["Sc", "1a", 0.5546, 0.2761, 0.827], ["Sc", "1a", 0.5669, 0.7886, 0.3512], ["Mo", "1a", 0.9635, 0.4772, 0.444], ["O", "1a", 0.0735, 0.4322, 0.1578], ["O", "1a", 0.0816, 0.2066, 0.6329], ["O", "1a", 0.4554, 0.8895, 0.6401], ["O", "1a", 0.5085, 0.0829, 0.1515], ["O", "1a", 0.7372, 0.6491, 0.1602], ["O", "1a", 0.7655, 0.5666, 0.6336]], "relaxed_in": "r²SCAN+U (U = 2.7 eV on Mo)", "starting_structure": "a calculated one from the Alexandria database"}, "ground_state": {"method": "r²SCAN+U", "program": "dft", "energy_above_hull_meV_per_atom": 74, "magnetic_order": "antiferromagnetic"}, "notes_on_the_results": {"notes": ["Where the asymmetry is near 1, Vzz's sign and axis say little.", "The remaining notes are on the crystal's structure and ground state.", "The electrons with a U may settle in several states, and this is the lowest that a search found in this cell."]}, "run_times": {"this_property": ["r²SCAN+U single point with electric field gradients (20 atoms, 196 k-points, spin-polarised): 85 s on 16 vCPUs (AMD EPYC)."]}}